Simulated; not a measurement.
{"formula": "Ni2RhPt3", "space_group": "P4/mmm", "property": "plasma frequency and Fermi velocity", "method": {"name": "r²SCAN", "program": "The DFT code and BoltzTraP2 26.3.1", "known_error": "In our tests on 28 metals, its plasma frequencies missed the measured ones by 13% in the median and were mostly too high, most of all in the magnets Fe and FeSn, at 1.7 and 2.6 times the measured."}, "notes": ["BoltzTraP2 interpolated the bands from 598 irreducible k-points. The sums over the Fermi surface are at 300 K, without spin–orbit coupling. The plasma frequency is Drude's, unscreened. All electrons are taken to have one mean free path λ, which isn't calculated. Correlations that make electrons heavier are left out.", "These are the figures of the magnetic order that is given, and can change much with that order.", "The remaining notes are on the crystal's structure and ground state.", "The magnetic orders were compared without spin–orbit coupling, which is strong on Rh, and can change which is lowest.", "r²SCAN can give a metal moments that are too large, or that the real one lacks, and can choose the wrong order."], "structure": {"cell": {"a": 2.714, "c": 11.114}, "sites": [["Ni", "2g", 0, 0, 0.3393], ["Rh", "1a", 0, 0, 0], ["Pt", "1d", 0.5, 0.5, 0.5], ["Pt", "2h", 0.5, 0.5, 0.1789]], "relaxed_in": "r²SCAN", "starting_structure": "a calculated one from the Alexandria database"}, "values": {"plasma_frequency_eV": 6.68, "rms_fermi_velocity_1e5_m_per_s": 4.88, "resistivity_times_mean_free_path_1e-16_ohm_m2": 6.27, "lowest_plasma_frequency_eV": 5.69, "highest_plasma_frequency_eV": 7.13, "resistivity_times_mean_free_path_along_best_axis_1e-16_ohm_m2": 5.48, "resistivity_times_mean_free_path_along_worst_axis_1e-16_ohm_m2": 8.78, "spin_polarisation_of_current_percent": 12}, "ground_state": {"method": "r²SCAN", "program": "dft", "energy_above_hull_meV_per_atom": 11, "magnetic_order": "ferromagnetic"}, "notes_on_the_results": {"notes": ["The plasma frequency is 7.13 eV in the ab plane and 5.69 along c, with a root mean square of 6.68.", "The resistivity times λ is 5.48 × 10⁻¹⁶ Ω m² in the ab plane and 8.78 along c, with a harmonic mean of 6.27.", "The mean plasma frequency is 5.00 eV for the majority spin and 4.43 eV for the minority spin, which add in squares. In these sums the two spins have 0.22 and 0.75 states per eV and atom, with root-mean-square velocities of 7.62 and 3.69 × 10⁵ m/s. With one relaxation time, the current's spin polarisation is 12%, in favour of the majority spin."]}, "run_times": {"this_property": ["r²SCAN single point with band energies, 6 runs (6 atoms, 1,350 k-points, spin-polarised): from 13 s (bands at 320 k-points) to 21 s (bands at 299 k-points) on 16 vCPUs (AMD EPYC), summing to 1.8 min.", "BoltzTraP2, band interpolation and Boltzmann transport, 3 runs (6 atoms, 25 bands): from 37 s (98 irreducible k-points) to 38 s (225 irreducible k-points) on 4 vCPUs (AMD EPYC), summing to 1.9 min.", "Together these used 35 vCPU-minutes."]}}